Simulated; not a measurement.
{"molecule": "SnCl2(SMe2)", "what": "The cross section and rate for the ionisation of dichloro(dimethyl sulfide)tin by electrons, with its polarisability, in the gas", "formula": "C2H6Cl2SSn", "ligands": {"SMe2": "dimethyl sulfide"}, "about": "Each species is calculated as one molecule in vacuum, in its lowest form found. Molecules are chosen to fill series, and some have never been made.", "series": ["The ions of MCl2(SMe2), in the gas", "The ions of SnCl2L (L neutral), in the gas"], "method": {"structure": "The lowest form found of the neutral, a singlet, from starts that the learned potential OrbMol-v2 proposed. It was relaxed in ωB97X-D3(BJ), in PySCF.", "cross_section": "The binary-encounter-Bethe (BEB) model of Kim and Rudd (Phys. Rev. A 50, 3954), a formula with no fitted constant, on the binding and kinetic energies of Hartree–Fock orbitals from PySCF 2.15.1. Those are in def2-TZVP. The level with the largest share (92%) of the orbital that ωB97X-D3(BJ)'s ion lacks is moved to ωB97M-V's vertical ionisation energy, as is any that lies above that, and the others keep Hartree–Fock's energies, which are often too deep. The rates depend strongly on those levels, so they're rougher than the peak. It's the total over all the ions that a collision gives, but leaves out excitation followed by autoionisation. Orbitals of like energies are listed together. Atoms beyond Ne have that basis uncontracted, and SBKJC core potentials, after Huo and Kim (Chem. Phys. Lett. 319, 576). Ionisation from those cores is left out.", "on_G₀W₀'s_levels": "The same sum, on ωB97X-D3(BJ)'s orbitals in that basis, with their binding energies from PySCF's G₀W₀ (density-fitted, by analytic continuation), and with no level moved. Each estimates a band of the photoelectron spectrum, without spin–orbit coupling, though beyond about 20 eV a real band often breaks up into satellites. Levels that DFT puts deeper than 40 eV only keep DFT's energies, and are marked so. A level's make-up is Löwdin's, in the free atoms' orbitals.", "dipole_and_polarisability": "ωB97M-V without its VV10 term, in PySCF, with all electrons in x2c-TZVPPall and diffuse functions. The polarisability is the electronic part alone, from the dipole in small static fields."}, "checks_against_measurements": ["On 13 measured peak cross sections of main-group molecules (etchants, CO2 and halides of Si, Ga, Ge and Sn), BEB on Hartree–Fock's levels is off by a mean of 1.54 Å² (20.6%), and it misses the limits that were set beforehand (20% in values, 50% in their differences, and 85% of those with the right sign). Its mean signed error is -9.8%, and its largest is 3.71 Å². Its differences between related molecules are 38% off, and 10 of the 11 that are clearly not zero have the right sign. On those 13, BEB on G₀W₀'s levels is off by 22.7%, and misses the limits too. On 7 more (alcohols, oxides of nitrogen and C2H2), which are too few to judge, the two are off by 12.5% and 20.6%, or 16.1% and 19.5% with a rough value for SiMe4.", "The rates, and the cross sections away from the peak, aren't checked.", "On 240 measured photoelectron bands up to 20 eV, of 50 small closed-shell molecules with no metal (matched in order), G₀W₀ is off by a mean of 0.24 eV (1.6%) and at most 1.0 eV, which passes the limit of 3% that was set beforehand. On 58 measured first bands of closed shells, many with heavy atoms, G₀W₀ is off by a mean of 0.15 eV (1.3%) and at most 0.5 eV, which passes the limit of 3% that was set beforehand. Radicals' aren't checked.", "On 16 measured polarisabilities (of hydrides, halides, three metallocenes and OsO4), ωB97M-V is off by a mean of 0.31 Å³ (3.6%), which passes the limit of 6% that was set beforehand, as do its trends. It had no case like this one, so this counts as unchecked."], "vertical_ionisation_energy_eV": {"ωB97M-V": 8.89, "PBE0-D3(BJ)": 8.72, "r²SCAN-D4": 8.62, "B2GP-PLYP-D3(BJ)": 8.91, "CCSD(T)": 8.98}, "Hartree–Fock_orbitals_[binding_eV,kinetic_eV,electrons]": [[9.0, 15.9, 2, "moved to the ionisation energy"], [11.1, 22.4, 2], [11.4, 23.7, 2], [11.8, 22.9, 2], [12.2, 21.6, 4], [12.9, 21.6, 2], [13.5, 22.9, 2], [14.7, 29.0, 2], [16.2, 17.5, 2], [16.4, 26.8, 2], [16.7, 26.1, 2], [17.5, 24.1, 2], [17.9, 20.7, 2], [23.3, 25.3, 2], [26.9, 34.1, 2], [28.3, 14.2, 4], [30.4, 21.1, 2], [307.0, 435.9, 4]], "BEB_cross_section_Å²": {"10 eV": 0.285, "12 eV": 0.998, "15 eV": 3.53, "20 eV": 8.1, "30 eV": 14.2, "50 eV": 18.8, "70 eV": 19.4, "100 eV": 18.3, "200 eV": 14.0, "500 eV": 7.92, "1000 eV": 4.73}, "its_peak": {"eV": 66, "Å²": 19.4}, "BEB_rate_coefficient_for_Maxwellian_electrons_m³_per_s": {"kT = 2 eV": {"value": 6.2e-16, "with_the_methods'_highest_and_lowest_ionisation_energies": [6e-16, 7e-16]}, "kT = 3 eV": {"value": 4.8e-15, "with_the_methods'_highest_and_lowest_ionisation_energies": [4.7e-15, 5.1e-15]}, "kT = 5 eV": {"value": 2.9e-14, "with_the_methods'_highest_and_lowest_ionisation_energies": [2.9e-14, 3e-14]}, "kT = 10 eV": {"value": 1.5e-13, "with_the_methods'_highest_and_lowest_ionisation_energies": [1.4e-13, 1.5e-13]}}, "on_G₀W₀'s_levels": {"G₀W₀_levels_[binding_eV,kinetic_eV,electrons,make-up]": [[9.0, 17.5, 2, "31% Cl 3p, 30% Sn 5s"], [10.5, 23.4, 4, "72% Cl 3p, 22% S 3p"], [10.9, 23.1, 2, "97% Cl 3p"], [11.4, 21.5, 4, "74% Cl 3p"], [12.0, 21.6, 2, "81% Cl 3p"], [12.8, 23.6, 2, "39% S 3p"], [13.9, 29.8, 2, "55% C 2p, 22% H 1s"], [15.2, 18.4, 2, "32% Sn 5s, 27% Cl 3p"], [15.3, 27.5, 2, "60% C 2p, 35% H 1s"], [15.6, 26.3, 2, "54% C 2p, 24% H 1s"], [16.3, 24.1, 2, "56% C 2p, 28% H 1s"], [16.4, 19.0, 2, "36% C 2p"], [20.7, 26.5, 2, "28% S 3s, 25% H 1s"], [23.7, 14.3, 4, "88% Cl 3s"], [23.8, 34.9, 2, "52% C 2s, 34% H 1s"], [26.2, 20.8, 2, "38% S 3s, 30% C 2s"], [280.9, 435.5, 4, "99% C 1s", "DFT's"]], "BEB_cross_section_Å²": {"10 eV": 0.242, "12 eV": 1.43, "15 eV": 4.5, "20 eV": 9.78, "30 eV": 16.6, "50 eV": 21.3, "70 eV": 21.7, "100 eV": 20.4, "200 eV": 15.4, "500 eV": 8.67, "1000 eV": 5.16}, "its_peak": {"eV": 64, "Å²": 21.8}, "BEB_rate_coefficient_for_Maxwellian_electrons_m³_per_s": {"kT = 2 eV": 7.8e-16, "kT = 3 eV": 5.9e-15, "kT = 5 eV": 3.6e-14, "kT = 10 eV": 1.7e-13}, "agreement": "Its first level, at 8.99 eV, is 1% above ωB97M-V's vertical ionisation energy. Its peak is 13% above that on Hartree–Fock's levels, and its rate at kT = 3 eV is 24% above theirs."}, "in_ωB97M-V": {"dipole_moment_D": 4.96, "mean_polarisability_Å³": 17.8}, "atoms_in_ωB97X-D3(BJ)_Å": "Sn 0.000 0.000 0.000; Cl -0.145 2.401 0.120; Cl 2.209 -0.219 0.894; C 0.223 1.119 3.387; S -0.838 -0.079 2.574; C -2.367 0.858 2.446; H 0.270 2.032 2.794; H 1.215 0.674 3.447; H -0.165 1.314 4.387; H -2.184 1.794 1.919; H -2.763 1.045 3.444; H -3.079 0.250 1.886", "run_times": ["ωB97X-D3(BJ) relaxations of a neutral species, with its vibrations, and its single points in four functionals and with spin–orbit coupling, and its ions at that structure, its Hartree–Fock orbitals and its dipole in small fields, in PySCF (12 atoms): 759 s on 8 vCPUs (AMD EPYC).", "ωB97X-D3(BJ) single points of a neutral and its cation, with the neutral's Hartree–Fock orbitals and G0W0 levels, in PySCF (12 atoms): 177 s on 8 vCPUs (AMD EPYC)."]}